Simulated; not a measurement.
{"formula": "Bi3TaO7", "space_group": "P-1", "property": "point defect", "of": {"defect": "interstitial H"}, "method": {"name": "DD-RSH-CAM supercell at one k-point, with the atoms held where r²SCAN left them after a search in PBEsol, and corrected for its size", "program": "VASP 6.6.1, with our DFT code for the band gap and the permittivities, and pydefect 0.10.1 for the correction", "known_error": "Hydrogen's levels were 0.13 eV from measured ones on average in eight semiconductors, though in wide gaps it came out deep where a shallow state is also seen."}, "notes": ["Charges from +1 to −3 were calculated, in a supercell of 66 atoms whose images lie 10.0 Å apart. There, at one mean-value k-point, away from Γ, VASP relaxed 17 defect structures with PBEsol, and then, with r²SCAN, the best at each charge that the defect held. A relaxation stops, often at its first step in the second functional, once it is predicted to gain under 4 meV more in the first or 8 meV in the second, and that gain is counted. One that runs out of steps may have up to 50 meV left. The size correction (after Kumagai and Oba) uses a static permittivity of 40 to 120 by axis.", "The study in r²SCAN has these doubts. A charge more negative than −1 would be unusual for this defect, and isn't counted. Its last electrons may be trapped on the host's atoms beside it. Whether a charge more negative than −1 is stable isn't known, since that turns on an energy that this method can't give. The hybrid ran only on its structures, so a level beside a charge of −3 isn't settled here either.", "Only its likeliest places were calculated, so a lower one may have been missed. Only the nearest neighbours are listed, so longer bonds may be left out.", "The remaining notes are on the crystal's structure and ground state.", "With spin–orbit coupling a gap in r²SCAN is usually too narrow, so it needn't be nearer the real one than the gap without."], "caution": "Some of these results are doubtful; see the notes after them.", "values": {"host_band_gap_eV": 4.31, "stable_charges": [1, -1], "further_charges_may_be_stable": true, "transition_levels": [{"charges": "+1/-1", "above_valence_band_eV": 3.27, "below_conduction_band_eV": 1.04}]}, "structure": {"cell": {"a": 6.668, "b": 6.979, "c": 7.626, "alpha": 73.2, "beta": 88.99, "gamma": 75.71}, "sites": [["Bi", "2i", 0.2596, 0.4903, 0.3798], ["Bi", "2i", 0.267, 0.5361, 0.8718], ["Bi", "2i", 0.4866, 0.0135, 0.7562], ["Ta", "1a", 0, 0, 0], ["Ta", "1b", 0, 0, 0.5], ["O", "2i", 0.0894, 0.9333, 0.7672], ["O", "2i", 0.1055, 0.6987, 0.1249], ["O", "2i", 0.1008, 0.6979, 0.5294], ["O", "2i", 0.2748, 0.0418, 0.4347], ["O", "2i", 0.2743, 0.0522, 0.0319], ["O", "2i", 0.4734, 0.3346, 0.1298], ["O", "2i", 0.4743, 0.3807, 0.689]], "relaxed_in": "r²SCAN", "starting_structure": "a guess, made by putting other elements into another crystal's structure, and relaxing or resizing it with learned potentials"}, "ground_state": {"method": "r²SCAN", "program": "our DFT code", "energy_above_hull_meV_per_atom": 0, "magnetic_order": "none"}, "notes_on_the_results": {"notes": ["VASP then ran DD-RSH-CAM on six of the defect's structures and on the perfect cell, with the atoms held. Those are the states that were stable in r²SCAN or might become so, and the hybrid hasn't tested any other charge. The valence-band top is the perfect cell's highest level, moved by r²SCAN's step from its k-point to the true top, and the gap of 4.3 eV is DD-RSH-CAM's by our DFT code. These values leave out spin–orbit coupling, which narrows the ground state's gap by 0.37 eV. DD-RSH-CAM's share of exact exchange falls from 100% at short range to 17% at long range, which is the inverse of the crystal's electronic permittivity, and is half way between at 0.4 Å. Where a band edge is made of d levels whose shell isn't full, DD-RSH-CAM's gap can be far too wide: by 1 to 3 eV in the monoxides from MnO to NiO (Liu et al., 2020, J. Phys.: Condens. Matter 32, 015502). In our tests it is 0.7 eV too wide in TiO₂, whose shell is empty, and in LiCoO₂, whose cobalt has no moment, it is 6.5 eV where HSE06 gives 4.2.", "As the Fermi level rises through the gap, the defect's charge seems to go from +1 to −1, then −3. (+1/−1) lies 3.27 eV above the valence-band top and 1.04 eV below the conduction-band bottom. It takes more than one electron at once (negative U), and there the charge 0 lies 0.54 eV higher. (−1/−3) isn't settled, and came out 3.45 eV above the valence-band top and 0.85 eV below the conduction-band bottom. It takes more than one electron at once (negative U), and there the charge −2 lies 0.33 eV higher.", "Counting from the valence-band top, the study from r²SCAN's energies, in HSE06's gap of 3.7 eV, has (+1/−1) at 2.72 eV; (−1/−3) at 3.15 eV. That puts (+1/−1) 1.01 eV and (−1/−3) 0.58 eV below HSE06's conduction-band bottom. Not all of that study's levels are settled.", "At a charge of +1, it has 1 O at 0.99 Å. At a charge of −1, it has 3 Bi at 2.15 to 2.43 Å and 2 O at 2.46 Å. At a charge of −3, it has 3 Bi at 1.98 to 2.42 Å, and one Bi atom has moved 0.8 Å off its site.", "At a charge of −3, DD-RSH-CAM leaves a force of 0.9 eV/Å, net of any in the perfect cell, on an atom, so that state might gain up to some tenths of an eV by relaxing.", "The remaining notes are on the crystal's structure and ground state.", "Learned potentials relaxed some other structures of this formula and put them higher, and DFT didn't calculate them, so one may still be lower.", "Without spin–orbit coupling, a wide gap in r²SCAN of an oxide of Bi is typically within about 10% of the measured edge of absorption."]}, "run_times": {"this_property": ["Our DFT code, r²SCAN DFPT permittivity and Born charges with their ground state (22 atoms, 36 k-points, further k-points of its own for the field's response): 31 s on 16 vCPUs (AMD EPYC).", "Our DFT code, RPA@r²SCAN dielectric matrix at one q-point with its ground state (22 atoms, 2 k-points, 1,371 empty bands, 150 eV screening cutoff): 55 s on 16 vCPUs (Intel Xeon).", "Our DFT code, DD-RSH-CAM single point (22 atoms, 18 k-points): 52 s on 16 vCPUs (AMD EPYC).", "Our DFT code, DD-RSH-CAM's screened stand-in single point with band energies (22 atoms, 18 k-points, bands at 5 k-points): 3.6 min on 16 vCPUs (Intel Xeon).", "Our DFT code, r²SCAN single point (22 atoms, 36 k-points): 19 s on 4 vCPUs (AMD EPYC).", "Our DFT code, HSE06 single point with band energies (22 atoms, 18 k-points, bands at 5 k-points): 1.8 min on 16 vCPUs (AMD EPYC).", "Our DFT code, r²SCAN single point with band energies (22 atoms, 75 k-points, bands at 4 k-points): 15 s on 16 vCPUs (Intel Xeon).", "Our DFT code, r²SCAN DFPT Γ-point phonons, permittivity and Born charges with their ground state (22 atoms, 36 k-points, further k-points of its own for the field's response): 92 s on 16 vCPUs (AMD EPYC).", "Our DFT code, r²SCAN DFPT Γ-point phonons with their ground state (22 atoms, 120 k-points): 3.4 min on 16 vCPUs (AMD EPYC).", "pydefect, finite-size charge corrections, 32 runs: 2 to 4 s each on 4 vCPUs, summing to 85 s.", "Its runs, timed or not, include those on the perfect crystal, and the semilocal search for the defect's structures."]}}